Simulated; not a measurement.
{"material": "amorphous SiO₂/largely crystalline HfO₂ with an oxide layer of 75% Ta and 25% Zr", "family": "dipole layers between amorphous silica and largely crystalline hafnia", "design": {"dopant": "Zr", "codopant": "Ta", "share": 75}, "added_cations_1e14_per_cm2": {"Ta": 5.44, "Zr": 1.81}, "method": "Learned potentials made this structure. NEP89 quenched the two films, and PET-MAD relaxed them, and then, with every mass set to 25 u, melted the middle of the stack at 5000 K, held it at 3200 K for 4.5 ps, cooled it to 1400 K in 9 ps and then to 100 K, and relaxed it. r²SCAN at 500 eV (PAW, Γ point, dipole correction) then relaxed it for up to 12 steps, towards 0.12 eV/Å. Atoms tagged 0 stayed where the potentials put them, and those tagged 2 moved as one body. The undoped stacks' and crystalline oxides' values were calculated beforehand in the DFT code, with the same PAW files. A threshold shift is the vacuum step of a blank, which is the same stack with a layer of HfO₂, less this stack's.", "check_against_measurements": "This method missed its check: for six elements, differences between mean shifts were 0.32 V off, where 0.25 was allowed and predicting no change gives 0.44. That supports a large change's direction, and not its size. The other quantities are unchecked. No measured shift was compared for Zr.", "limits": "There is no silicon channel, gate metal or fixed charge, and the layer was put at the interface by hand. The potentials have no explicit long-range electrostatics. PET-MAD's energies favour large dipoles more than r²SCAN's do, so it probably exaggerates differences between layers. The slab's free faces can set its gap. The melt's height is fixed by an assumed volume for each oxide, which the added thickness mostly repeats.", "note": "This is one small glass. Its step scatters from glass to glass by 0.6 to 1.2 V, depending on the layer, so only the mean of many is a prediction. A state's shares are as the DFT code divides it among the atoms, and another division would give other shares.", "zero_of_the_shifts": "The blank only adds HfO₂ to HfO₂, which should shift nothing, yet its vacuum step lies 0.26 ± 0.05 V from that of the stack with no layer, for an unknown cause. So the zero of these shifts is unsure by about that much, and those from the blank were mostly more negative than the measured ones. This layer's mean shift is negative from the blank and positive from the stack with no layer, so the calculation doesn't show which way it moves a threshold.", "threshold_shift_of_all_cells_V": {"mean": -0.092, "standard_error": 0.071, "cells": 126, "mean_from_the_stack_with_no_layer": 0.18}, "r2SCAN": {"vacuum_step_hafnia_less_silica_eV": -1.227, "slab_gap_eV": 3.562, "highest_filled_state_shares": {"O": 0.94, "Si": 0.0, "Hf": 0.05, "Ta": 0.01, "Zr": 0.0}, "lowest_empty_state_shares": {"O": 0.32, "Si": 0.01, "Hf": 0.01, "Ta": 0.14, "Zr": 0.52}, "threshold_shift_V": -0.138, "largest_force_left_eV_per_angstrom": 0.094, "dopants": {"Ta": {"effective_coordination_number": 4.71, "oxygen_bond_angstrom": 1.918, "share_of_its_oxygens_on_Si": 0.17, "share_of_its_oxygens_on_Hf": 0.62}, "Zr": {"effective_coordination_number": 5.09, "oxygen_bond_angstrom": 2.079, "share_of_its_oxygens_on_Si": 0.33, "share_of_its_oxygens_on_Hf": 0.11}}, "Si_O_Si_bridges": 42, "oxygens_on_one_Si": 12, "O_O_bonds": 0}, "structure_from_the_learned_potentials": {"cell_angstrom": [10.5, 10.5, 30.0], "elements": "O O O O O Si Si O Si Si Si Si O O O O O O Si O O O Si O Si Si O Si Si O O O O O O Si O O O O Si O O O O Si Si Si O O O Si Si Si O O O O O O O Si O O O Si O O Si Si O O Hf O O O Hf Hf O O O O Hf O O Hf O O Hf O Hf O O O Hf O O O O O Hf Hf O O O O O O O Hf O O O O O O O Hf Hf Hf Hf O O O O O Hf O O Hf Hf O O Hf Hf O O Hf Hf O Hf Hf O O O Ta O O O Ta Zr O Zr O O O O O O Ta Ta O O O O O Ta Ta O O O", "tags": "000111011101001011000011101100111010001100010100101011000010011110001111122112112121112111222211122221122222211211121122211122222212112112111221111111111111111111111111111", "positions_angstrom": [[0.65, 7.372, 8.794], [7.923, 1.244, 9.023], [8.606, 9.774, 6.01], [2.342, 3.06, 9.988], [0.686, 1.481, 11.51], [7.923, 6.679, 10.131], [7.054, 9.508, 6.453], [6.626, 6.681, 11.064], [8.243, 2.795, 9.348], [6.427, 6.11, 12.573], [3.577, 5.791, 7.385], [3.686, 0.153, 14.013], [9.646, 9.429, 8.318], [1.666, 3.479, 5.458], [8.886, 7.965, 10.289], [0.365, 2.667, 7.556], [9.993, 3.782, 12.333], [1.925, 3.093, 13.03], [6.63, 6.561, 7.188], [2.725, 1.775, 7.08], [2.504, 6.864, 6.786], [7.392, 6.573, 8.633], [10.454, 2.93, 15.69], [0.623, 9.09, 10.766], [6.641, 3.027, 11.985], [6.426, 0.661, 8.76], [5.64, 0.434, 10.158], [10.005, 4.4, 10.831], [10.016, 9.482, 6.75], [9.395, 3.806, 5.685], [9.722, 3.091, 9.913], [8.828, 5.439, 10.609], [1.366, 3.606, 18.838], [0.58, 0.2, 6.566], [4.737, 10.491, 12.748], [1.262, 1.297, 7.569], [8.175, 3.65, 7.998], [7.003, 2.709, 5.759], [7.155, 3.254, 10.457], [5.139, 2.398, 11.847], [0.353, 3.848, 6.409], [1.536, 0.612, 8.998], [5.041, 6.431, 7.477], [3.168, 0.793, 10.952], [3.737, 4.37, 6.639], [3.423, 6.282, 12.618], [5.783, 1.675, 6.068], [3.136, 2.977, 6.074], [7.598, 1.986, 12.798], [4.432, 2.27, 5.341], [10.365, 9.077, 20.827], [7.929, 3.869, 6.412], [2.425, 4.699, 10.165], [1.882, 1.527, 10.352], [6.676, 9.743, 8.025], [6.801, 7.912, 6.283], [5.627, 1.62, 7.703], [6.175, 0.134, 5.626], [4.968, 6.68, 12.964], [0.434, 5.36, 7.026], [0.163, 8.031, 6.333], [10.221, 8.496, 9.533], [3.394, 5.27, 11.322], [6.437, 4.478, 12.671], [2.559, 7.644, 12.328], [0.928, 6.899, 7.239], [2.892, 5.455, 8.816], [7.207, 5.324, 6.301], [4.706, 0.898, 11.403], [0.478, 2.561, 12.734], [0.898, 5.119, 10.507], [0.294, 6.013, 17.612], [8.778, 10.247, 20.558], [1.558, 0.091, 22.646], [10.302, 8.196, 24.656], [6.851, 6.377, 21.004], [4.95, 4.999, 20.588], [3.305, 1.507, 23.13], [3.354, 3.921, 21.175], [10.307, 1.231, 20.985], [6.806, 0.138, 24.601], [10.15, 3.78, 20.815], [10.303, 6.756, 23.133], [1.775, 6.138, 19.564], [8.736, 3.919, 18.682], [8.469, 5.131, 20.486], [5.053, 7.87, 22.842], [8.497, 6.575, 18.881], [10.22, 2.487, 19.185], [8.46, 1.198, 19.006], [5.054, 9.344, 24.231], [8.565, 5.342, 22.647], [3.304, 0.138, 24.602], [8.551, 7.868, 22.845], [8.853, 5.506, 16.969], [3.281, 1.086, 20.938], [7.066, 9.201, 20.358], [6.8, 8.196, 24.659], [5.054, 2.622, 22.839], [6.806, 5.387, 24.602], [5.054, 4.093, 24.23], [1.572, 4.52, 20.749], [6.836, 5.616, 16.585], [10.307, 5.387, 24.606], [3.304, 5.389, 24.604], [3.305, 8.198, 24.657], [8.565, 0.09, 22.647], [1.556, 5.341, 22.647], [10.306, 0.136, 24.604], [10.493, 7.439, 19.244], [10.096, 6.404, 20.934], [8.554, 2.619, 22.844], [0.808, 0.69, 18.8], [1.657, 8.664, 19.048], [9.393, 9.101, 18.491], [1.554, 7.869, 22.846], [5.641, 6.149, 18.835], [1.569, 10.324, 20.521], [3.303, 6.758, 23.131], [6.802, 6.758, 23.133], [1.554, 9.343, 24.232], [3.756, 6.645, 20.927], [9.352, 4.072, 15.69], [1.435, 3.649, 15.859], [5.059, 0.095, 22.646], [10.306, 2.946, 24.654], [8.555, 9.342, 24.232], [6.802, 2.948, 24.655], [1.557, 2.619, 22.842], [1.557, 4.092, 24.231], [6.798, 7.838, 18.935], [3.306, 2.947, 24.656], [3.249, 6.84, 17.634], [3.019, 3.58, 14.58], [6.803, 1.509, 23.131], [5.411, 1.019, 18.934], [3.236, 9.146, 20.818], [8.558, 4.093, 24.231], [4.902, 10.37, 20.547], [6.784, 1.224, 21.02], [2.177, 5.105, 17.642], [10.306, 1.506, 23.13], [5.055, 5.343, 22.645], [10.251, 1.901, 16.913], [4.407, 9.731, 15.181], [1.075, 8.855, 12.605], [0.196, 7.441, 13.406], [9.067, 10.239, 15.766], [2.938, 5.426, 13.877], [6.232, 9.793, 15.639], [8.46, 0.632, 14.044], [4.887, 8.711, 19.104], [8.916, 7.946, 14.225], [6.666, 3.783, 20.38], [6.802, 0.998, 15.503], [6.696, 8.811, 17.157], [2.213, 10.082, 13.56], [3.876, 4.519, 16.231], [7.237, 9.324, 14.112], [3.279, 7.674, 19.361], [6.817, 2.182, 19.263], [9.763, 9.8, 13.188], [7.644, 6.66, 13.464], [3.654, 1.671, 14.559], [10.308, 2.038, 14.215], [1.114, 9.481, 16.425], [5.347, 4.813, 17.393], [10.317, 10.303, 17.22], [9.046, 7.188, 15.963], [3.925, 4.482, 18.768], [6.186, 3.196, 17.713]]}, "structure_after_r2SCAN": {"cell_angstrom": [10.5, 10.5, 30.0], "elements": "O O O O O Si Si O Si Si Si Si O O O O O O Si O O O Si O Si Si O Si Si O O O O O O Si O O O O Si O O O O Si Si Si O O O Si Si Si O O O O O O O Si O O O Si O O Si Si O O Hf O O O Hf Hf O O O O Hf O O Hf O O Hf O Hf O O O Hf O O O O O Hf Hf O O O O O O O Hf O O O O O O O Hf Hf Hf Hf O O O O O Hf O O Hf Hf O O Hf Hf O O Hf Hf O Hf Hf O O O Ta O O O Ta Zr O Zr O O O O O O Ta Ta O O O O O Ta Ta O O O", "tags": "000111011101001011000011101100111010001100010100101011000010011110001111122112112121112111222211122221122222211211121122211122222212112112111221111111111111111111111111111", "positions_angstrom": [[0.65, 7.372, 8.794], [7.923, 1.244, 9.023], [8.606, 9.774, 6.01], [2.405, 3.034, 9.941], [0.705, 1.438, 11.434], [7.957, 6.659, 10.125], [7.054, 9.508, 6.453], [6.699, 6.606, 11.104], [8.259, 2.792, 9.344], [6.52, 6.053, 12.622], [3.577, 5.791, 7.385], [3.763, -0.003, 13.966], [9.646, 9.429, 8.318], [1.666, 3.479, 5.458], [8.892, 7.965, 10.283], [0.365, 2.667, 7.556], [10.019, 3.724, 12.318], [1.97, 3.03, 12.926], [6.63, 6.561, 7.188], [2.725, 1.775, 7.08], [2.504, 6.864, 6.786], [7.392, 6.573, 8.633], [10.599, 2.632, 15.619], [0.667, 9.049, 10.751], [6.704, 2.972, 11.998], [6.426, 0.661, 8.76], [5.668, 0.418, 10.16], [10.05, 4.372, 10.823], [10.016, 9.482, 6.75], [9.395, 3.806, 5.685], [9.744, 3.071, 9.898], [8.902, 5.429, 10.549], [1.56, 3.2, 18.711], [0.58, 0.2, 6.566], [4.792, 10.364, 12.685], [1.262, 1.297, 7.569], [8.175, 3.65, 7.998], [7.003, 2.709, 5.759], [7.175, 3.241, 10.465], [5.193, 2.34, 11.903], [0.353, 3.848, 6.409], [1.536, 0.612, 8.998], [5.041, 6.431, 7.477], [3.203, 0.789, 10.957], [3.737, 4.37, 6.639], [3.506, 6.19, 12.614], [5.783, 1.675, 6.068], [3.136, 2.977, 6.074], [7.667, 1.875, 12.745], [4.432, 2.27, 5.341], [10.554, 8.625, 20.707], [7.929, 3.869, 6.412], [2.484, 4.663, 10.163], [1.928, 1.515, 10.326], [6.676, 9.743, 8.025], [6.801, 7.912, 6.283], [5.627, 1.62, 7.703], [6.175, 0.134, 5.626], [5.042, 6.591, 12.994], [0.434, 5.36, 7.026], [0.163, 8.031, 6.333], [10.227, 8.495, 9.532], [3.497, 5.182, 11.308], [6.547, 4.408, 12.727], [2.622, 7.526, 12.29], [0.928, 6.899, 7.239], [2.892, 5.455, 8.816], [7.207, 5.324, 6.301], [4.74, 0.855, 11.408], [0.517, 2.496, 12.663], [0.966, 5.069, 10.551], [0.462, 5.625, 17.524], [8.957, 9.81, 20.428], [1.769, -0.406, 22.541], [10.514, 7.699, 24.551], [7.045, 5.841, 20.947], [5.173, 4.563, 20.498], [3.517, 1.01, 23.024], [3.572, 3.456, 21.06], [10.515, 0.76, 20.869], [7.018, -0.36, 24.495], [10.398, 3.318, 20.735], [10.515, 6.259, 23.027], [1.964, 5.738, 19.45], [8.951, 3.517, 18.611], [8.677, 4.695, 20.404], [5.265, 7.373, 22.737], [8.681, 6.187, 18.825], [10.427, 2.082, 19.1], [8.664, 0.791, 18.867], [5.266, 8.846, 24.126], [8.777, 4.845, 22.541], [3.516, -0.359, 24.497], [8.763, 7.371, 22.739], [9.013, 5.191, 16.905], [3.484, 0.625, 20.806], [7.283, 8.72, 20.185], [7.012, 7.699, 24.554], [5.266, 2.125, 22.734], [7.017, 4.89, 24.496], [5.266, 3.596, 24.124], [1.81, 4.095, 20.626], [6.988, 5.389, 16.611], [10.519, 4.89, 24.501], [3.516, 4.891, 24.499], [3.517, 7.701, 24.551], [8.777, -0.407, 22.541], [1.768, 4.843, 22.542], [10.518, -0.361, 24.499], [10.677, 7.036, 19.175], [10.32, 5.942, 20.834], [8.766, 2.122, 22.739], [0.972, 0.255, 18.662], [1.859, 8.237, 18.944], [9.523, 8.71, 18.401], [1.765, 7.372, 22.74], [5.8, 5.782, 18.794], [1.765, 9.877, 20.397], [3.514, 6.261, 23.026], [7.014, 6.26, 23.027], [1.766, 8.846, 24.126], [3.922, 6.178, 20.843], [9.449, 3.722, 15.654], [1.563, 3.379, 15.762], [5.271, -0.402, 22.54], [10.518, 2.449, 24.548], [8.766, 8.845, 24.126], [7.014, 2.45, 24.55], [1.769, 2.122, 22.737], [1.768, 3.595, 24.126], [6.978, 7.467, 18.68], [3.518, 2.45, 24.55], [3.453, 6.45, 17.522], [3.124, 3.433, 14.444], [7.015, 1.012, 23.025], [5.628, 0.58, 18.784], [3.442, 8.696, 20.719], [8.77, 3.595, 24.125], [5.112, 9.93, 20.418], [7.004, 0.743, 20.883], [2.337, 4.739, 17.528], [10.518, 1.009, 23.024], [5.267, 4.846, 22.54], [10.419, 1.512, 16.761], [4.523, 9.62, 15.138], [1.131, 8.734, 12.577], [0.237, 7.327, 13.372], [9.104, 9.82, 15.672], [3.011, 5.325, 13.865], [6.354, 9.668, 15.573], [8.526, 0.514, 13.973], [5.085, 8.305, 18.988], [9.041, 7.87, 14.321], [6.861, 3.31, 20.292], [7.008, 0.872, 15.47], [6.822, 8.534, 16.974], [2.287, 9.93, 13.56], [4.048, 4.193, 16.118], [7.282, 9.241, 13.999], [3.482, 7.239, 19.28], [7.012, 1.764, 19.13], [9.87, 9.708, 13.165], [7.714, 6.624, 13.523], [3.72, 1.523, 14.465], [10.416, 1.855, 14.11], [1.138, 9.019, 16.297], [5.496, 4.474, 17.316], [10.412, 9.913, 17.118], [9.214, 6.882, 15.953], [4.098, 4.114, 18.666], [6.372, 2.867, 17.636]]}, "run_times": ["melt and quench of 2 cells with the learned potential PET-MAD, 64 runs (171 atoms): 2,105 to 7,622 s each on 4 vCPUs (AMD EPYC, Intel Xeon).", "r²SCAN relaxation, 127 runs (171 atoms): 131 to 678 s each on 16 vCPUs (AMD EPYC, Intel Xeon).", "HSE06 single point, 4 runs (171 atoms): 549 to 724 s each on 16 vCPUs (AMD EPYC)."]}